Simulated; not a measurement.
{"formula": "Ca2Ni6P5", "space_group": "I4/mmm", "property": "electric field gradients and quadrupole couplings", "method": {"name": "r²SCAN", "program": "our DFT code", "known_error": "In our tests on 74 crystals, 83 quadrupole couplings of various elements lay typically 10% from the measured ones, and within 25% four times in five, though small ones can be far off."}, "notes": ["The gradients are for atoms at rest. Vzz is the tensor's principal value of largest size. A coupling is the size of eQVzz/h, for the isotope's tabulated quadrupole moment Q (Stone, IAEA, INDC(NDS)-0833, 2021). A site's number counts its element's sites in the structure's order."], "caution": "Some of these results are doubtful; see the notes after them.", "structure": {"cell": {"a": 3.846, "c": 23.719}, "sites": [["Ca", "4e", 0, 0, 0.1519], ["Ni", "4d", 0, 0.5, 0.25], ["Ni", "8g", 0, 0.5, 0.0533], ["P", "2a", 0, 0, 0], ["P", "4e", 0, 0, 0.3002], ["P", "4e", 0, 0, 0.3978]], "relaxed_in": "r²SCAN", "starting_structure": "a calculated one, made by putting other elements into a structure from the Materials Project or the Crystallography Open Database and relaxing it with the learned potential PET-OMat"}, "values": {"sites": {"Ca": {"Vzz_1e21_V_per_m2": -0.46, "asymmetry": 0.0, "Vzz_axis": "along c", "isotope": "43Ca", "quadrupole_coupling_size_MHz": 0.45, "highest_NQR_line_MHz": 0.096}, "Ni1": {"Vzz_1e21_V_per_m2": 1.28, "asymmetry": 0.0, "isotope": "61Ni", "quadrupole_coupling_size_MHz": 5.02, "highest_NQR_line_MHz": 2.51}, "Ni2": {"Vzz_1e21_V_per_m2": -2.4, "asymmetry": 0.9, "isotope": "61Ni", "quadrupole_coupling_size_MHz": 9.41, "highest_NQR_line_MHz": 5.29}, "P1": {"Vzz_1e21_V_per_m2": 1.88, "asymmetry": 0.0}, "P2": {"Vzz_1e21_V_per_m2": 6.56, "asymmetry": 0.0}, "P3": {"Vzz_1e21_V_per_m2": 5.92, "asymmetry": 0.0}}}, "ground_state": {"method": "r²SCAN", "program": "our DFT code", "energy_above_hull_meV_per_atom": 16, "magnetic_order": "none"}, "notes_on_the_results": {"notes": ["The gradient at Ni1 and Ni2 is less sure than the known error says. In our repeats of gradients over 0.3 × 10²¹ V/m² that passed our other checks, our DFT code's and VASP's sizes differed by over a quarter at 17 of 48 sites of Ni and 12 of 44 of Ir, against 4% of all others.", "At Ni1, Ni2, P1, P2 and P3, a coarser mesh of k-points may change the gradient by up to a quarter, or by 0.04 × 10²¹ V/m² where it is small.", "Where the asymmetry is near 1, Vzz's sign and axis say little."]}, "run_times": {"this_property": ["Our DFT code, r²SCAN single point with electric field gradients (13 atoms, 1,152 k-points): 15 s on 16 vCPUs (AMD EPYC).", "Our DFT code, r²SCAN single point with electric field gradients (13 atoms, 675 k-points): 31 s on 4 vCPUs (AMD EPYC).", "Together these used 6.1 vCPU-minutes."]}}